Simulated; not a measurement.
{"formula": "Hf3Zr13", "space_group": "Amm2", "property": "Bader charges", "method": {"name": "r²SCAN, with Bader's analysis of the density", "program": "our DFT code", "known_error": "In our tests on over 100 crystals, our DFT code's and VASP's mean charges of an element differed by 0.01 e in the median, and by about 0.3 e at most, in perchlorates, where our DFT code's match a calculation with all the electrons."}, "notes": ["Sites are numbered by element in the order of the structure's list, and are given only where an element's atoms differ by 0.05 e or more.", "A Bader charge is not an oxidation state: in a salt it's usually smaller, and in an alloy it also counts how the atoms share the space.", "Our own script averages the atoms' charges, and gives any maximum of the density on a bond between two like atoms of a non-metal or metalloid to those atoms.", "Electrons between the atoms, as in an electride, count as an atom's unless the density has a maximum there.", "The values leave out spin–orbit coupling."], "values": {"mean_charges_e": {"Hf": -0.44, "Zr": 0.1}, "charges_of_unlike_sites_e": {"Hf1": -0.5, "Hf2": -0.41, "Zr1": 0.06, "Zr2": 0.08, "Zr3": 0.25, "Zr4": 0.07, "Zr5": 0.2, "Zr6": 0.08, "Zr7": 0.06}, "mean_basin_volumes_Å3": {"Hf": 25.8, "Zr": 22.7}}, "structure": {"cell": {"a": 6.473, "b": 10.264, "c": 11.216}, "sites": [["Hf", "2a", 0, 0, 0], ["Hf", "4c", 0.2487, 0, 0.2476], ["Zr", "2a", 0, 0, 0.4977], ["Zr", "2b", 0.5, 0, 0.4976], ["Zr", "2b", 0.5, 0, 0.9993], ["Zr", "4c", 0.2496, 0, 0.7497], ["Zr", "4d", 0, 0.2489, 0.3325], ["Zr", "4e", 0.5, 0.2476, 0.3309], ["Zr", "8f", 0.2491, 0.2486, 0.0821]], "relaxed_in": "r²SCAN", "starting_structure": "a calculated one from the Alexandria database"}, "ground_state": {"method": "r²SCAN", "program": "our DFT code", "energy_above_hull_meV_per_atom": 29, "magnetic_order": "none"}, "run_times": {"this_property": ["Our DFT code, r²SCAN single point with Bader charges (16 atoms, 250 k-points): 94 s on 16 vCPUs (Intel Xeon)."]}}